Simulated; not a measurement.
{"material": "amorphous SiO₂/largely crystalline HfO₂ with an oxide layer of 50% C and 50% Ca", "family": "dipole layers between amorphous silica and largely crystalline hafnia", "design": {"dopant": "C", "codopant": "Ca", "share": 50}, "added_cations_1e14_per_cm2": {"C": 3.63, "Ca": 3.63}, "method": "Learned potentials made this structure. NEP89 quenched the two films, and PET-MAD relaxed them, and then, with every mass set to 25 u, melted the middle of the stack at 5000 K, held it at 3200 K for 4.5 ps, cooled it to 1400 K in 9 ps and then to 100 K, and relaxed it. r²SCAN at 500 eV (PAW, Γ point, dipole correction) then relaxed it for up to 12 steps, towards 0.12 eV/Å. Atoms tagged 0 stayed where the potentials put them, and those tagged 2 moved as one body. The undoped stacks' and crystalline oxides' values were calculated beforehand in the DFT code, with the same PAW files. A threshold shift is the vacuum step of a blank, which is the same stack with a layer of HfO₂, less this stack's. In trials with C alone, no chain of bonds joined the silica to the hafnia in 12 of 16 cells. The shift of such a cell is that of two separate faces with the oxide between them, and not of a bonded gate stack. About half of the carbon was free CO₂.", "check_against_measurements": "This method missed its check: for six elements, differences between mean shifts were 0.32 V off, where 0.25 was allowed and predicting no change gives 0.44. That supports a large change's direction, and not its size. The other quantities are unchecked. No measured shift was compared for C. No measured shift was compared for Ca.", "limits": "There is no silicon channel, gate metal or fixed charge, and the layer was put at the interface by hand. The potentials have no explicit long-range electrostatics. PET-MAD's energies favour large dipoles more than r²SCAN's do, so it probably exaggerates differences between layers. The slab's free faces can set its gap. The melt's height is fixed by an assumed volume for each oxide, which the added thickness mostly repeats.", "note": "This is one small glass. Its step scatters from glass to glass by 0.6 to 1.2 V, depending on the layer, so only the mean of many is a prediction. A state's shares are as the DFT code divides it among the atoms, and another division would give other shares.", "zero_of_the_shifts": "The blank only adds HfO₂ to HfO₂, which should shift nothing, yet its vacuum step lies 0.26 ± 0.05 V from that of the stack with no layer, for an unknown cause. So the zero of these shifts is unsure by about that much, and those from the blank were mostly more negative than the measured ones.", "threshold_shift_of_all_cells_V": {"mean": -0.777, "standard_error": 0.092, "cells": 124, "mean_from_the_stack_with_no_layer": -0.517}, "r2SCAN": {"vacuum_step_hafnia_less_silica_eV": -1.068, "slab_gap_eV": 4.245, "highest_filled_state_shares": {"O": 0.95, "Si": 0.0, "Hf": 0.05, "C": 0.0, "Ca": 0.0}, "lowest_empty_state_shares": {"O": 0.4, "Si": 0.0, "Hf": 0.59, "C": 0.0, "Ca": 0.01}, "threshold_shift_V": -0.576, "largest_force_left_eV_per_angstrom": 0.409, "dopants": {"C": {"effective_coordination_number": 2.6, "oxygen_bond_angstrom": 1.248, "share_of_its_oxygens_on_Si": 0.18, "share_of_its_oxygens_on_Hf": 0.18}, "Ca": {"effective_coordination_number": 5.58, "oxygen_bond_angstrom": 2.37, "share_of_its_oxygens_on_Si": 0.2, "share_of_its_oxygens_on_Hf": 0.6}}, "Si_O_Si_bridges": 44, "oxygens_on_one_Si": 8, "O_O_bonds": 0}, "structure_from_the_learned_potentials": {"cell_angstrom": [10.5, 10.5, 29.0], "elements": "O Si Si O O Si Si O O Si O O Si O O O O O Si O O O O O O O O O Si O O Si O O O Si Si O O O Si O O O Si O O Si O O Si Si Si O Si O O O O Si O O Si Si Si O Si Si O O O O O O Hf O Hf Hf O O O O Hf Hf O Hf O O O O O O Hf Hf O O Hf Hf O O Hf O O Hf Hf O O O O Hf Hf O O Hf O O Hf O O O O O Hf O O Hf O Hf O Hf O O O O Hf O O O Hf O O O O Hf O O O O C C O Ca C C O O O O Ca O Ca O O Ca", "tags": "01110100000101101000111101010101000000001111011110100011100101011101100111221122212122111222121122112212222111121121112212121211122222121122112111111111111111111111", "positions_angstrom": [[0.079, 10.281, 7.41], [7.925, 7.167, 18.222], [7.279, 5.636, 10.352], [0.622, 3.809, 9.569], [1.404, 2.57, 7.206], [7.132, 3.082, 8.802], [5.028, 10.358, 6.774], [2.867, 2.865, 5.096], [10.083, 4.404, 7.43], [9.795, 4.608, 5.818], [2.537, 8.238, 8.178], [8.665, 2.893, 9.269], [1.362, 2.436, 5.585], [8.9, 8.994, 11.303], [4.228, 0.849, 10.443], [9.0, 10.304, 5.251], [7.345, 7.217, 10.042], [5.268, 10.115, 8.354], [1.043, 3.939, 8.006], [8.203, 4.44, 5.467], [8.474, 9.185, 8.754], [3.446, 5.973, 11.729], [9.977, 2.878, 11.617], [0.645, 8.903, 9.913], [4.459, 1.349, 6.471], [1.124, 7.003, 12.683], [0.972, 0.906, 5.194], [6.777, 4.627, 9.178], [0.024, 10.211, 5.773], [2.116, 2.117, 11.507], [4.045, 9.175, 6.241], [3.739, 1.984, 11.488], [6.815, 3.069, 7.25], [0.403, 8.743, 5.251], [2.076, 5.134, 7.611], [9.358, 0.05, 8.462], [3.682, 5.298, 7.833], [0.218, 3.483, 5.058], [10.279, 6.094, 5.368], [7.656, 1.917, 5.132], [4.512, 5.049, 10.929], [1.322, 4.608, 12.052], [8.787, 5.063, 10.726], [4.344, 3.459, 11.223], [0.621, 7.326, 5.992], [4.107, 5.326, 9.382], [6.291, 3.201, 18.659], [5.616, 0.416, 9.712], [6.533, 9.824, 10.506], [2.228, 7.192, 5.781], [10.282, 9.839, 10.969], [4.264, 2.882, 5.942], [7.805, 0.562, 5.996], [8.265, 0.832, 7.541], [9.618, 3.707, 10.262], [6.328, 1.869, 9.505], [6.021, 5.467, 11.393], [6.435, 10.212, 5.992], [4.238, 3.925, 7.2], [1.843, 6.068, 11.535], [4.31, 6.599, 7.08], [1.414, 6.511, 10.018], [3.308, 7.849, 6.79], [0.981, 3.043, 12.172], [1.156, 7.756, 8.918], [9.852, 0.567, 9.902], [7.058, 3.302, 5.679], [7.77, 8.785, 10.161], [2.694, 8.51, 13.207], [5.545, 3.432, 5.063], [0.199, 7.421, 7.576], [1.117, 0.483, 16.14], [9.761, 7.494, 20.366], [4.511, 7.624, 20.066], [4.232, 3.856, 22.416], [0.35, 3.859, 23.891], [5.636, 9.369, 19.821], [2.618, 0.076, 17.266], [5.647, 5.611, 21.934], [3.118, 5.606, 22.128], [2.792, 0.355, 23.939], [9.736, 0.268, 20.323], [6.895, 2.105, 23.517], [8.525, 10.367, 18.653], [8.369, 5.606, 22.129], [6.896, 9.104, 23.517], [1.668, 3.152, 19.13], [4.424, 7.598, 16.961], [5.198, 7.359, 14.968], [8.041, 7.354, 23.94], [5.601, 3.859, 23.889], [5.644, 2.109, 21.931], [6.066, 8.876, 16.228], [1.647, 9.104, 23.518], [1.471, 5.922, 18.034], [3.799, 1.756, 17.922], [1.646, 5.605, 23.519], [4.233, 7.356, 22.418], [7.499, 0.251, 16.95], [9.381, 6.432, 18.117], [1.646, 2.105, 23.517], [0.35, 0.359, 23.89], [7.277, 5.352, 15.026], [9.483, 3.856, 22.417], [9.482, 7.358, 22.417], [0.35, 7.36, 23.893], [0.396, 2.11, 21.933], [5.756, 2.17, 15.92], [4.146, 3.672, 20.385], [3.148, 7.035, 18.654], [5.07, 0.938, 14.6], [3.119, 9.105, 22.129], [10.069, 9.141, 18.2], [0.178, 5.864, 19.687], [8.042, 0.355, 23.939], [6.918, 6.07, 18.784], [3.194, 2.014, 19.824], [4.147, 1.416, 12.938], [2.791, 7.353, 23.941], [3.118, 2.108, 22.128], [6.313, 9.966, 14.612], [8.368, 9.106, 22.129], [0.032, 2.185, 19.713], [2.792, 3.855, 23.942], [3.706, 10.434, 15.556], [9.482, 0.357, 22.416], [4.226, 0.294, 20.318], [5.65, 4.806, 19.531], [4.164, 5.313, 18.384], [4.231, 0.357, 22.416], [5.6, 0.36, 23.889], [0.397, 5.61, 21.934], [8.368, 2.107, 22.127], [5.6, 7.359, 23.892], [0.742, 9.099, 19.821], [0.396, 9.109, 21.933], [1.656, 0.548, 19.362], [8.301, 3.279, 14.997], [6.897, 5.605, 23.518], [5.647, 9.109, 21.934], [2.167, 8.764, 17.991], [6.833, 0.527, 19.54], [8.042, 3.855, 23.941], [5.952, 1.479, 17.789], [7.627, 7.758, 16.716], [5.115, 9.886, 17.843], [0.704, 3.416, 15.831], [9.787, 4.002, 20.215], [1.467, 3.04, 14.898], [1.664, 7.901, 13.525], [1.009, 8.112, 14.605], [0.314, 7.582, 16.681], [4.348, 6.899, 15.805], [7.782, 4.322, 15.02], [2.706, 3.007, 14.946], [9.442, 1.702, 18.155], [3.524, 5.987, 15.67], [0.82, 2.56, 13.781], [2.689, 4.164, 17.081], [0.473, 10.336, 12.278], [1.867, 0.035, 13.898], [7.479, 8.532, 19.112], [1.742, 7.317, 20.114], [9.653, 1.553, 15.989]]}, "structure_after_r2SCAN": {"cell_angstrom": [10.5, 10.5, 29.0], "elements": "O Si Si O O Si Si O O Si O O Si O O O O O Si O O O O O O O O O Si O O Si O O O Si Si O O O Si O O O Si O O Si O O Si Si Si O Si O O O O Si O O Si Si Si O Si Si O O O O O O Hf O Hf Hf O O O O Hf Hf O Hf O O O O O O Hf Hf O O Hf Hf O O Hf O O Hf Hf O O O O Hf Hf O O Hf O O Hf O O O O O Hf O O Hf O Hf O Hf O O O O Hf O O O Hf O O O O Hf O O O O C C O Ca C C O O O O Ca O Ca O O Ca", "tags": "01110100000101101000111101010101000000001111011110100011100101011101100111221122212122111222121122112212222111121121112212121211122222121122112111111111111111111111", "positions_angstrom": [[0.079, 10.281, 7.41], [8.313, 7.614, 18.124], [7.323, 5.675, 10.345], [0.632, 3.828, 9.568], [1.404, 2.57, 7.206], [7.154, 3.113, 8.801], [5.028, 10.358, 6.774], [2.867, 2.865, 5.096], [10.083, 4.404, 7.43], [9.795, 4.608, 5.818], [2.537, 8.238, 8.178], [8.677, 2.914, 9.3], [1.362, 2.436, 5.585], [8.933, 9.084, 11.329], [4.225, 0.902, 10.367], [9.0, 10.304, 5.251], [7.387, 7.264, 10.088], [5.268, 10.115, 8.354], [1.043, 3.939, 8.006], [8.203, 4.44, 5.467], [8.484, 9.195, 8.777], [3.504, 5.99, 11.717], [10.02, 2.936, 11.651], [0.64, 8.931, 9.903], [4.459, 1.349, 6.471], [1.308, 7.14, 12.704], [0.972, 0.906, 5.194], [6.825, 4.672, 9.158], [0.024, 10.211, 5.773], [2.148, 2.252, 11.4], [4.045, 9.175, 6.241], [3.756, 2.038, 11.414], [6.815, 3.069, 7.25], [0.403, 8.743, 5.251], [2.076, 5.134, 7.611], [9.358, 0.05, 8.462], [3.682, 5.298, 7.833], [0.218, 3.483, 5.058], [10.279, 6.094, 5.368], [7.656, 1.917, 5.132], [4.563, 5.074, 10.913], [1.311, 4.73, 12.039], [8.822, 5.099, 10.724], [4.445, 3.483, 11.21], [0.621, 7.326, 5.992], [4.134, 5.328, 9.372], [6.748, 3.648, 18.206], [5.63, 0.444, 9.688], [6.55, 9.875, 10.512], [2.228, 7.192, 5.781], [10.326, 9.907, 10.965], [4.264, 2.882, 5.942], [7.805, 0.562, 5.996], [8.265, 0.832, 7.541], [9.639, 3.734, 10.28], [6.354, 1.889, 9.493], [6.069, 5.492, 11.379], [6.435, 10.212, 5.992], [4.238, 3.925, 7.2], [1.908, 6.152, 11.529], [4.31, 6.599, 7.08], [1.443, 6.56, 10.02], [3.308, 7.849, 6.79], [1.04, 3.153, 12.144], [1.154, 7.782, 8.914], [9.866, 0.604, 9.881], [7.058, 3.302, 5.679], [7.797, 8.834, 10.202], [2.904, 8.722, 12.815], [5.545, 3.432, 5.063], [0.199, 7.421, 7.576], [1.56, 0.861, 16.016], [10.206, 7.955, 20.207], [4.964, 8.086, 19.888], [4.738, 4.308, 22.271], [0.856, 4.311, 23.746], [6.126, 9.79, 19.653], [3.037, 0.473, 17.151], [6.153, 6.063, 21.788], [3.624, 6.058, 21.983], [3.298, 0.806, 23.794], [10.2, 0.715, 20.168], [7.401, 2.557, 23.372], [9.009, 10.89, 18.48], [8.875, 6.058, 21.984], [7.402, 9.556, 23.372], [2.199, 3.588, 18.99], [4.398, 7.897, 16.605], [5.343, 7.548, 14.689], [8.547, 7.806, 23.795], [6.107, 4.311, 23.744], [6.15, 2.561, 21.786], [6.172, 9.027, 15.969], [2.153, 9.555, 23.373], [1.894, 6.329, 17.91], [4.253, 2.107, 17.754], [2.152, 6.057, 23.374], [4.739, 7.808, 22.273], [8.12, 0.949, 16.753], [9.785, 6.922, 17.933], [2.152, 2.557, 23.372], [0.856, 0.81, 23.745], [7.163, 5.41, 14.969], [9.989, 4.308, 22.272], [9.988, 7.809, 22.272], [0.856, 7.812, 23.748], [0.902, 2.562, 21.788], [6.019, 2.43, 15.584], [4.683, 4.082, 20.213], [3.561, 7.445, 18.557], [5.371, 1.115, 14.364], [3.625, 9.557, 21.984], [10.513, 9.61, 18.028], [0.59, 6.308, 19.54], [8.548, 0.806, 23.794], [7.424, 6.525, 18.878], [3.708, 2.422, 19.674], [4.123, 1.422, 12.853], [3.297, 7.804, 23.796], [3.624, 2.559, 21.982], [6.663, 10.191, 14.483], [8.874, 9.558, 21.984], [0.563, 2.635, 19.588], [3.298, 4.307, 23.797], [4.133, 10.59, 15.452], [9.988, 0.808, 22.27], [4.727, 0.714, 20.162], [6.108, 5.149, 19.245], [4.623, 5.747, 18.155], [4.737, 0.808, 22.271], [6.106, 0.812, 23.744], [0.903, 6.062, 21.789], [8.874, 2.559, 21.982], [6.106, 7.811, 23.747], [1.169, 9.534, 19.675], [0.902, 9.561, 21.788], [2.138, 0.989, 19.255], [8.577, 3.581, 14.721], [7.403, 6.057, 23.373], [6.153, 9.561, 21.789], [2.589, 9.198, 17.947], [7.248, 0.998, 19.274], [8.548, 4.307, 23.796], [6.423, 1.858, 17.48], [7.737, 8.045, 16.639], [5.607, 10.149, 17.634], [1.062, 3.824, 15.694], [10.277, 4.446, 20.07], [1.788, 3.355, 14.775], [1.948, 8.134, 13.342], [1.449, 8.464, 14.48], [0.791, 7.995, 16.582], [4.433, 7.126, 15.487], [7.85, 4.491, 14.86], [3.018, 3.344, 14.74], [10.035, 2.173, 18.017], [3.657, 6.183, 15.338], [1.066, 2.702, 13.761], [3.059, 4.537, 16.932], [0.566, 10.44, 12.232], [2.106, 0.213, 13.762], [7.981, 9.028, 18.956], [2.166, 7.727, 19.997], [10.037, 1.984, 15.828]]}, "run_times": ["melt and quench of 2 cells with the learned potential PET-MAD, 64 runs (164 atoms): 2,156 to 4,932 s each on 4 vCPUs (AMD EPYC, Intel Xeon).", "r²SCAN relaxation, 125 runs (164 atoms): 141 to 1,114 s each on 16 vCPUs (AMD EPYC, Intel Xeon).", "HSE06 single point, 4 runs (164 atoms): 451 to 696 s each on 16 vCPUs (AMD EPYC)."]}